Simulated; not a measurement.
{"material": "amorphous In₆₈Sn₃₂ oxide", "family": "amorphous oxide semiconductors", "design": {"base": "In", "second": "Sn", "second_percent": 32, "third": null, "third_percent": 0, "fourth": null, "fourth_percent": 0}, "nominal_atomic_percent": {"In": 25.56, "O": 62.41, "Sn": 12.03}, "method": "One cell of this glass, which learned potentials quenched from the melt and DFT then relaxed. One cell's values scatter about the glass's. Springs kept the hot anions from pairing. So fast a quench leaves more disorder than a real glass has, and the composition may really crystallise or unmix. VASP then calculated the cells in r²SCAN+rVV10 at one k-point, without spin. A cell counts as relaxed if no force is over 0.15 eV/Å. A learned potential proposes how the ions follow a strain or a field, and directions in which it slides are pinned. That can leave one cell's modulus a fifth too high. The moduli are Voigt's averages, an upper bound. Neighbours are counted within 1.32 times the cation's usual distance to its three nearest anions, and their means are over the cations. The mean bond length averages each kind of bond's median. The formation energy is from the elements' crystals and molecules, whose runs had their own cutoff and k-meshes, with no correction. The electrons' responses are plain r²SCAN's. The spectrum is of independent electrons on a finer mesh, with the empty bands raised by HSE06's shift. Tauc's line is fitted where α is 30,000 to 200,000 per cm, and no gap is given where it ends well below the cells' lowest transitions. The index is at 633 nm, from ε∞ in a finite field, with that spectrum's dispersion.", "check_against_measurements": {"summary": "Against measurements on dense films and bulk glasses of oxides and oxynitrides, this method's mean error, and its root-mean-square error in a change, were: density 1% low and 5% (45 cases); Young's modulus 18% low and 21% (29 cases); index 1% high and 3% (34 cases); dielectric constant κ 3% low and 37% (76 cases); Tauc gap 13% low and 23% (31 cases, and 1 with no value). Over amorphous materials of all sorts, they were 1% high and 2% for 50 bond lengths, and 1% high and 13% for 53 coordination numbers. No formation energy or thermal conductivity was compared.", "properties": {"density": {"bar": "met", "least_change_taken_as_resolved": "12%"}, "Young's modulus": {"bar": "missed, with an error in a change of 21% (23% among films), against a bar of 11% and 64% for predicting no change", "least_change_taken_as_resolved": "26%"}, "refractive index": {"bar": "missed, with an error in a change of 4.1% among films, against a bar of 3.5% and 19% for predicting no change", "least_change_taken_as_resolved": "7%"}, "dielectric constant κ": {"bar": "missed, with an error in a change of 37% (45% among films), against a bar of 15% and 90% for predicting no change", "least_change_taken_as_resolved": "57%"}, "mean bond length": {"bar": "missed, with an error in a change of 2.7% among films, against a bar of 2% and 22% for predicting no change", "least_change_taken_as_resolved": "4%"}, "mean coordination number": {"bar": "missed, with an error in a change of 13% (15% among films), against a bar of 10% and 69% for predicting no change", "least_change_taken_as_resolved": "17%"}}}, "atoms_in_the_cell": {"In": 26, "O": 63, "Sn": 12}, "density_g_per_cm3": 6.838, "youngs_modulus_gpa": 111.103, "mean_coordination": 5.711, "mean_bond_length_angstrom": 2.13, "formation_energy_ev_per_atom": -1.783, "bulk_modulus_gpa": 110.949, "shear_modulus_gpa": 41.671, "failures": [], "structure_from_the_learned_potential": {"cubic_cell_side_angstrom": 10.978, "positions_angstrom": {"In": [[4.305, 3.77, 4.936], [1.734, 0.662, 8.055], [1.161, 1.395, 0.479], [6.894, 4.305, 9.43], [2.711, 6.965, 6.019], [4.681, 4.139, 1.18], [7.093, 7.456, 6.76], [7.064, 1.811, 3.817], [9.394, 6.368, 9.179], [1.084, 4.225, 7.039], [7.154, 7.028, 0.865], [8.361, 8.591, 3.61], [4.757, 7.31, 3.62], [1.516, 7.476, 9.209], [10.912, 6.709, 1.964], [8.161, 10.965, 6.182], [9.555, 9.451, 0.531], [6.956, 1.248, 0.657], [4.365, 10.133, 5.954], [7.167, 5.271, 3.75], [8.823, 4.051, 1.188], [3.906, 10.789, 10.356], [1.284, 3.945, 2.593], [9.328, 1.581, 9.235], [2.043, 9.704, 2.672], [4.858, 7.721, 9.151]], "O": [[8.433, 10.426, 8.182], [3.526, 0.139, 4.064], [8.491, 4.684, 8.162], [1.112, 2.124, 6.669], [0.104, 10.73, 1.294], [9.202, 5.235, 3.122], [10.13, 10.182, 6.309], [2.433, 2.974, 4.016], [6.731, 4.765, 1.713], [8.488, 0.159, 10.674], [5.896, 6.157, 8.072], [9.163, 7.698, 1.679], [8.243, 5.906, 5.595], [7.435, 9.039, 5.403], [8.771, 10.22, 2.455], [10.86, 4.871, 0.895], [0.959, 8.585, 7.458], [5.195, 7.169, 0.123], [4.53, 8.1, 5.631], [8.204, 5.617, 10.676], [10.919, 0.064, 8.971], [2.478, 1.133, 9.881], [10.298, 4.04, 5.723], [5.625, 3.501, 7.703], [1.414, 8.074, 1.486], [8.889, 1.109, 4.564], [3.197, 4.877, 6.343], [10.249, 7.922, 4.389], [3.971, 0.01, 7.974], [6.219, 0.355, 2.624], [0.307, 5.505, 8.895], [5.297, 5.585, 4.65], [3.921, 8.681, 2.328], [0.788, 6.159, 6.222], [2.118, 10.594, 6.207], [8.391, 2.145, 2.118], [10.591, 8.23, 9.9], [0.189, 2.238, 2.248], [2.228, 6.128, 10.68], [0.874, 5.696, 3.531], [3.862, 2.058, 6.116], [6.02, 8.989, 8.055], [9.0, 7.696, 7.677], [7.995, 2.855, 10.497], [6.774, 7.356, 2.957], [0.044, 2.662, 10.103], [2.886, 0.25, 1.414], [7.08, 3.473, 5.034], [3.777, 5.809, 2.186], [2.053, 8.353, 4.496], [6.09, 0.531, 5.953], [6.316, 1.012, 9.116], [5.724, 10.268, 0.065], [3.143, 8.719, 10.165], [2.36, 3.444, 0.852], [4.984, 2.044, 0.731], [8.519, 1.968, 7.309], [7.868, 8.469, 10.415], [0.703, 10.929, 3.987], [4.937, 4.572, 10.089], [5.075, 2.832, 3.24], [2.417, 3.884, 8.71], [3.239, 6.788, 8.119]], "Sn": [[10.268, 5.903, 4.861], [4.389, 1.076, 2.454], [0.605, 9.27, 5.437], [10.132, 9.329, 8.175], [1.227, 4.345, 10.337], [3.3, 7.356, 0.91], [8.461, 3.76, 6.438], [2.114, 1.331, 5.086], [7.005, 10.06, 9.502], [9.974, 0.771, 2.868], [4.144, 4.854, 8.215], [5.27, 1.544, 7.53]]}}, "structure_relaxed_by_dft": {"cubic_cell_side_angstrom": 10.958, "positions_angstrom": {"In": [[4.302, 3.766, 4.927], [1.712, 0.666, 8.041], [1.153, 1.391, 0.476], [6.881, 4.297, 9.421], [2.705, 6.951, 6.013], [4.66, 4.128, 1.177], [7.077, 7.445, 6.743], [7.043, 1.789, 3.825], [9.382, 6.355, 9.169], [1.08, 4.219, 7.024], [7.134, 7.007, 0.865], [8.338, 8.581, 3.605], [4.742, 7.305, 3.62], [1.518, 7.463, 9.199], [10.888, 6.699, 1.941], [8.162, 10.952, 6.17], [9.534, 9.436, 0.528], [6.941, 1.242, 0.661], [4.374, 10.104, 5.953], [7.15, 5.261, 3.737], [8.815, 4.033, 1.188], [3.886, 10.767, 10.332], [1.288, 3.947, 2.587], [9.299, 1.577, 9.224], [2.044, 9.685, 2.668], [4.854, 7.71, 9.134]], "O": [[8.414, 10.39, 8.161], [3.528, 0.133, 4.06], [8.479, 4.674, 8.15], [1.096, 2.121, 6.649], [0.099, 10.71, 1.294], [9.191, 5.218, 3.108], [10.126, 10.175, 6.307], [2.428, 2.967, 4.008], [6.711, 4.757, 1.704], [8.47, 0.152, 10.655], [5.894, 6.144, 8.059], [9.136, 7.69, 1.678], [8.23, 5.907, 5.573], [7.415, 9.033, 5.397], [8.747, 10.209, 2.451], [10.84, 4.864, 0.879], [0.969, 8.567, 7.446], [5.18, 7.133, 0.122], [4.528, 8.075, 5.634], [8.193, 5.598, 10.663], [10.893, 0.054, 8.974], [2.466, 1.142, 9.857], [10.278, 4.032, 5.706], [5.622, 3.5, 7.671], [1.411, 8.062, 1.482], [8.888, 1.119, 4.56], [3.184, 4.866, 6.326], [10.229, 7.923, 4.391], [3.983, 0.008, 7.973], [6.196, 0.342, 2.619], [0.315, 5.494, 8.869], [5.285, 5.58, 4.65], [3.924, 8.673, 2.317], [0.779, 6.158, 6.214], [2.125, 10.568, 6.207], [8.369, 2.138, 2.121], [10.571, 8.204, 9.893], [0.177, 2.251, 2.237], [2.225, 6.109, 10.666], [0.877, 5.701, 3.522], [3.848, 2.058, 6.11], [6.0, 8.98, 8.02], [8.99, 7.673, 7.654], [7.979, 2.844, 10.484], [6.751, 7.344, 2.956], [0.035, 2.658, 10.076], [2.866, 0.249, 1.408], [7.061, 3.468, 5.023], [3.754, 5.793, 2.198], [2.068, 8.339, 4.481], [6.09, 0.549, 5.929], [6.338, 1.025, 9.087], [5.708, 10.252, 0.062], [3.135, 8.702, 10.15], [2.361, 3.427, 0.85], [4.966, 2.034, 0.717], [8.522, 1.964, 7.289], [7.843, 8.437, 10.378], [0.702, 10.916, 3.985], [4.917, 4.54, 10.067], [5.066, 2.826, 3.23], [2.419, 3.865, 8.692], [3.234, 6.771, 8.107]], "Sn": [[10.25, 5.898, 4.847], [4.373, 1.074, 2.445], [0.614, 9.253, 5.428], [10.115, 9.303, 8.162], [1.228, 4.331, 10.312], [3.293, 7.339, 0.914], [8.443, 3.757, 6.424], [2.114, 1.324, 5.076], [6.986, 10.04, 9.48], [9.955, 0.777, 2.86], [4.137, 4.845, 8.197], [5.265, 1.544, 7.517]]}}, "run_times": ["melt and quench on the learned potential PET-MAD-S 1.6 (with VASP's single points, to correct its pressure), 6 runs (96 to 101 atoms): 2,353 to 6,083 s each on 16 vCPUs (AMD EPYC, Intel Xeon).", "r²SCAN+rVV10 relaxation in VASP, 6 runs (96 to 101 atoms): 545 to 4,155 s each on 16 vCPUs (AMD EPYC).", "r²SCAN response to a field in VASP, 4 runs (96 to 101 atoms): 1,360 to 4,954 s each on 16 vCPUs (AMD EPYC, Intel Xeon).", "r²SCAN+rVV10 force constants in VASP, 4 runs (96 to 101 atoms): 788 to 1,242 s each on 16 vCPUs (AMD EPYC, Intel Xeon).", "r²SCAN+rVV10 elastic constants in VASP, 6 runs (96 to 101 atoms): 815 to 2,564 s each on 16 vCPUs (AMD EPYC, Intel Xeon).", "HSE06 levels in VASP, 4 runs (96 to 101 atoms): 264 to 328 s each on 16 vCPUs (AMD EPYC).", "r²SCAN optical spectrum in VASP, 4 runs (96 to 101 atoms): 1,048 to 2,046 s each on 16 vCPUs (AMD EPYC)."]}